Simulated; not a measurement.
{"film": "amorphous HfAl₂O₅", "gas": "H₂O", "bond": "Al–O", "reaction": "Al–O + H₂O → Al–OH + H–O", "method": "Plane-wave PAW DFT in VASP 6.6.1, at Γ, in fixed periodic cells with one molecule and no spin. The learned potential PET-MAD, with D3(BJ), proposed paths from each bond's roomiest sides, chose the bonds that DFT repeats, and chose the optimiser's steps. r²SCAN+rVV10 converged every minimum and saddle on its own forces at 400 eV, and relaxed down both sides of each saddle. Vibrations, and the energies that an outcome or a doubt quotes, are also at those settings. The other energies are single points at those structures, at 600 eV and with harder PAW datasets for most non-metals, in r²SCAN+rVV10, r²SCAN, rev-vdW-DF2 and PBE0-D3(BJ), of which the last three may prefer other structures. The top and the products were also tried as a triplet and with opposed spins, in r²SCAN+rVV10.", "cells": "The film is modelled by 6 periodic cells, with no surface, which were chosen from 8 for a low energy and a wide gap. First the learned potential PET-MAD-S 1.6 quenched them from the melt at a median of about 70 K/ps, with springs to keep hot anions from pairing. r²SCAN, in an earlier build of our DFT code, then aged each by keeping whichever of over 100 local disturbances lowered it, and r²SCAN+rVV10 relaxed it to zero stress. This record uses 3 of them, with their atoms relaxed again in VASP.", "atoms_in_a_cell": {"Al": 28, "Hf": 14, "O": 70}, "check_against_measurements": "These reactions missed our check against the literature, which is thin, and covers only H₂O and H₂ at Si–O, Ge–O, Si–Si and Si–N. With zero-point energies, r²SCAN+rVV10's lowest energies of reaction were 0.5 to 1.6 eV under four measured enthalpies, in silica, a sodium silicate and amorphous silicon, with one sign right. That mean error of 1.1 eV, or 530% of their size, misses both our first mark of 35% and the looser 0.3 eV that replaced it. Looking afterwards, we found each measured value between our lowest and typical ones, so these quickly made cells' most strained bonds are probably weaker than those that such measurements see. Only two of three measured orders were right, as H₂ came out harder to free from silicon than from its nitride. Two barriers met their mark of 25% on average, which says little: H₂'s release from silicon was 36% too high, and SiO₂'s typical barrier for H₂O matched a value that a model only extrapolates from the growth of cracks.", "known_errors": "In 14 such reactions of small molecules, all four functionals put the top too low against CCSD(T), by 0.16 to 0.23 eV on average (12 to 18%). So their agreement doesn't bound the error, and a rate may be 10³ to 10⁴ times too high at 25 °C, though tunnelling would raise the true one. Their energies of reaction were 0.03 to 0.05 eV off (4 to 8%). At 26 bonds in films, none of them a sulphide or selenide, our second DFT code agreed in r²SCAN+rVV10 to about 0.01 eV (1 to 2%). So did a 2×2×2 mesh, but for In₂O₃ and silicon's Si–Si, where it was 0.05 to 0.08 eV higher (3 to 13%). The search can miss the molecule's lowest pose near a bond, which leaves a barrier too low. The rest is by the learned potential. In a cell twice as wide, tops moved by 0.05 eV on average (3%) and products by 0.08 eV (13%), mostly down. The choice of random bonds leaves a typical value unsure by about 0.2 eV (11% of a top, and 27% of an energy of reaction), and a lowest value depends on these cells' few most strained bonds. The search is less sure in a film with a metal. In three of six such cases, twice the effort found a top or products 0.3 to 0.4 eV lower (about half the lowest values' mean size). It moved medians by up to 0.4 eV (45% of their mean size) for H₂O, and by up to 1.9 eV (160%) for HBr in Al₂O₃, so a large molecule's typical values in a dense film mean little.", "definitions": "The molecule H–Y splits across one of the film's bonds M–X, to give M–Y and X–H. Here M is Al, X is O, and Y is the molecule's O. At a metal, Y usually ends among several cations, of which M is only one and needn't be the nearest, so a film's different bonds can give much the same products. Energies over the free gas include the strain of making room in a cell of fixed volume, which a surface would spare, and which can outweigh the bonds' own energies in a dense film or for a large molecule. The molecule reacts alone, inside the film. A second molecule, a surface, a charge or a radical can lower the barrier greatly. Other reactions, as where H goes to an atom that isn't bonded to M, weren't searched, and may be easier or end lower. These products too may lie lower once they have moved further apart. The top is the path's highest saddle, and the barrier counts from the lowest minimum found before it, which is usually the intact molecule near the bond or bound to M. Its way through the film to that minimum isn't included, and may be the slower step. The potential also proposed other forms of the molecule and of the products near the path's two ends, and the ways between those and the path weren't followed. The energy of reaction is that of the products' lowest form found. Where the film relaxed lower once the gas was taken away, energies count from that. Rates are for one bond, by harmonic transition-state theory, with no tunnelling or back reaction. Only the molecule, M, X and X's own H vibrate, none more softly than 60 cm⁻¹. A prefactor goes with the barrier as given, and so holds the zero-point term. The rate at 1 bar is the rate once there times the chance that a molecule is there, in equilibrium with an ideal gas, and free energies have each gas at 1 bar. The film needn't last at these temperatures.", "search": "The cells have 397 such bonds. The potential searched 24 at random, and 24 more whose tops or products were their cell's lowest in a quicker look at the rest. At the random ones it found a saddle at 11, other bonds reacting too or instead at 4, products that didn't last at 3, the molecule splitting at another bond first at 3, the molecule falling apart once it was put there at 2 and no path at 1. Those counts aren't DFT's.", "summary_eV": {"the lowest top over the free gas": {"note": "Of the 5 bonds studied, the molecule falls apart with no barrier once it's put there at 1 and falls apart from a start with the bond already open at 1. The lowest start from which it falls apart lies about 0.1 eV under the free gas, in r²SCAN+rVV10."}, "the barrier at the bond with the lowest top": {"note": "Of the 5 bonds studied, the molecule falls apart with no barrier once it's put there at 1 and falls apart from a start with the bond already open at 1."}, "the lowest energy of reaction": {"r²SCAN+rVV10": -1.3, "r²SCAN": -1.02, "rev-vdW-DF2": -1.04, "PBE0-D3(BJ)": -1.17, "note": "M and X stay bonded."}, "a typical top over the free gas": {"r²SCAN+rVV10": 1.26, "r²SCAN": 1.56, "rev-vdW-DF2": 1.34, "PBE0-D3(BJ)": 1.4, "note": "It's over 2 bonds. The potential found a path of this reaction's own at only 13 of 24 random bonds. Of the 3 typical bonds studied, the molecule falls apart from a start with the bond already open at 1. M and X stay bonded at 2 of them. A doubt at one of them: The path's own end is only 0.00 eV under its top, so the way on to the products' lowest form may pass higher. A doubt at one of them: With the gas taken from the path's start, the film relaxes to a form 1.27 eV over its first, so energies over the bare film may be too high by as much, and the barrier off by as much."}, "a typical barrier": {"note": "None is given at a metal, where it would mostly measure dragging a bound molecule from another cation to a crowded bond."}, "a typical energy of reaction": {"r²SCAN+rVV10": 0.38, "r²SCAN": 0.66, "rev-vdW-DF2": 0.55, "PBE0-D3(BJ)": 0.48, "note": "It's over 3 bonds. The potential found a path of this reaction's own at only 13 of 24 random bonds. M and X stay bonded at 2 of them. A doubt at one of them: With the gas taken from the path's start, the film relaxes to a form 1.27 eV over its first, so energies over the bare film may be too high by as much, and the barrier off by as much."}}, "methods_agree_on": {"the sign of the lowest energy of reaction": true, "the sign of a typical energy of reaction": true, "the order of the bonds' tops": true, "the order of their energies of reaction": false}, "bonds": [{"cell": 1, "atoms_M_and_X": [21, 106], "chosen_for": "being typical", "outcome": "The path has one saddle. The molecule rests on another atom than M, and the barrier includes its move from there, where it may split more easily. With the rest of the film held, the reacting atoms have no unstable vibration at the top, so their softest stands in for it, and any rate is rougher. The products' lowest form is 0.75 eV under the path's own end. M and X stay bonded in the products.", "over_the_free_gas_and_the_bare_film_eV": {"before the top": {"r²SCAN+rVV10": 0.31, "r²SCAN": 0.61, "rev-vdW-DF2": 0.44, "PBE0-D3(BJ)": 0.45}, "top": {"r²SCAN+rVV10": 1.18, "r²SCAN": 1.48, "rev-vdW-DF2": 1.27, "PBE0-D3(BJ)": 1.32}, "products": {"r²SCAN+rVV10": 0.41, "r²SCAN": 0.71, "rev-vdW-DF2": 0.5, "PBE0-D3(BJ)": 0.56}}, "barrier_eV": {"r²SCAN+rVV10": 0.88, "r²SCAN": 0.87, "rev-vdW-DF2": 0.83, "PBE0-D3(BJ)": 0.87}, "r²SCAN+rVV10": {"zero-point_energies_to_add_eV": {"before the top": 0.13, "top": 0.03, "products": 0.12}, "bare_film": {"M's_neighbours_Å": "O 1.72, O 1.77, O 1.77, O 1.78", "X's_neighbours_Å": "Al 1.77, Al 1.78, Hf 2.11", "angles_at_X_from_M_degrees": [113, 142], "distances_Å": {"M–X": 1.77}, "Bader_charges": {"M": 2.48, "X": -1.57}, "gap_at_Γ_eV": {"r²SCAN+rVV10": 4.63, "PBE0-D3(BJ)": 6.57}}, "before the top": {"distances_Å": {"M–X": 1.74, "M–Y": 2.65, "Y–H": 0.98, "X–H": 3.05}, "Bader_charges": {"M": 2.48, "X": -1.57, "Y": -1.35, "H": 0.63}, "Y's_neighbours_Å": "H 0.98, H 1.00, Al 2.22", "other_bonds_changed": {"made": {"Al–O(Y)": 1, "Hf–O": 2}, "parted": {"Al–O": 1, "Hf–O": 1}}, "gap_at_Γ_eV": {"r²SCAN+rVV10": 4.73, "PBE0-D3(BJ)": 6.6}}, "top": {"distances_Å": {"M–X": 1.87, "M–Y": 2.28, "Y–H": 1.29, "X–H": 1.12}, "Bader_charges": {"M": 2.48, "X": -1.52, "Y": -1.46, "H": 0.64}, "other_bonds_changed": {"made": {"Al–O(Y)": 1, "Hf–O": 2}, "parted": {"Al–O": 1, "Hf–O": 1}}, "gap_at_Γ_eV": {"r²SCAN+rVV10": 4.73, "PBE0-D3(BJ)": 6.6}}, "products": {"distances_Å": {"M–X": 1.88, "M–Y": 1.93, "Y–H": 3.51, "X–H": 1.0}, "Bader_charges": {"M": 2.5, "X": -1.52, "Y": -1.5, "H": 0.66}, "Y's_neighbours_Å": "H 0.98, Al 1.93, Al 2.01", "other_bonds_changed": {"made": {"Al–O(Y)": 1, "Hf–O": 3}, "parted": {"Al–O": 2, "Hf–O": 3}}, "gap_at_Γ_eV": {"r²SCAN+rVV10": 4.67, "PBE0-D3(BJ)": 6.53}}, "atoms_about_M_at_the_top_Å": "Al(M) 0.00 0.00 0.00; O 1.02 1.14 0.86; O -1.62 0.03 -0.70; O 1.26 -0.15 -1.25; O(X) -0.04 -1.76 0.64; H(H) -0.50 -1.21 1.50; O(Y) -0.75 -0.13 2.15; H -1.52 0.36 2.50; Al -2.50 -1.57 -0.69; O 1.90 -1.22 2.34; Al 0.84 0.05 3.17; Hf 1.98 -2.62 0.89; O -2.48 -2.35 0.90; O 1.48 -3.05 -1.12; Al -0.97 -3.29 1.28; O 0.66 1.74 3.36; O -1.22 -2.77 3.02; O 0.64 -3.99 1.72; Al -2.95 -1.93 2.67; O 0.11 -0.70 4.63", "rates": {"25 °C": {"log10_prefactor_per_s": 14.3, "log10_rate_once_there_per_s": -0.5, "log10_rate_at_1_bar_per_s": -15.6, "its_range_over_the_methods": [-20.6, -15.6], "free_energy_of_reaction_eV": 0.99}, "400 °C": {"log10_prefactor_per_s": 13.4, "log10_rate_once_there_per_s": 6.9, "log10_rate_at_1_bar_per_s": -4.6, "its_range_over_the_methods": [-6.8, -4.6], "free_energy_of_reaction_eV": 1.64}, "900 °C": {"log10_prefactor_per_s": 13.2, "log10_rate_once_there_per_s": 9.4, "log10_rate_at_1_bar_per_s": -0.6, "its_range_over_the_methods": [-1.9, -0.6], "free_energy_of_reaction_eV": 2.48}}}, "doubts": ["Some of these results are doubtful; see the notes after them."], "notes_on_the_results": {"doubts": ["The path's own end is only 0.00 eV under its top, so the way on to the products' lowest form may pass higher."]}}, {"cell": 2, "atoms_M_and_X": [6, 102], "chosen_for": "a low top and low products", "outcome": "The intact molecule has a shallow minimum there, from which a scan found no hump of over 0.06 eV. M and X stay bonded in the products.", "over_the_free_gas_and_the_bare_film_eV": {"before the top": {"r²SCAN+rVV10": -0.02, "r²SCAN": 0.25, "rev-vdW-DF2": 0.27, "PBE0-D3(BJ)": 0.0}, "products": {"r²SCAN+rVV10": -0.92, "r²SCAN": -0.65, "rev-vdW-DF2": -0.58, "PBE0-D3(BJ)": -0.87}}, "r²SCAN+rVV10": {"zero-point_energies_to_add_eV": {"before the top": 0.09, "products": 0.13}, "bare_film": {"M's_neighbours_Å": "O 1.73, O 1.73, O 1.78, O 1.80", "X's_neighbours_Å": "Al 1.73, Al 1.88, Al 1.97", "angles_at_X_from_M_degrees": [116, 125], "distances_Å": {"M–X": 1.73}, "Bader_charges": {"M": 2.48, "X": -1.66}, "gap_at_Γ_eV": {"r²SCAN+rVV10": 4.72, "PBE0-D3(BJ)": 6.58}}, "before the top": {"distances_Å": {"M–X": 1.79, "M–Y": 1.88, "Y–H": 0.98, "X–H": 1.99}, "Bader_charges": {"M": 2.5, "X": -1.65, "Y": -1.42, "H": 0.64}, "Y's_neighbours_Å": "H 0.98, H 1.04, Al 1.88", "gap_at_Γ_eV": {"r²SCAN+rVV10": 4.56, "PBE0-D3(BJ)": 6.44}}, "products": {"distances_Å": {"M–X": 1.82, "M–Y": 1.82, "Y–H": 2.57, "X–H": 0.97}, "Bader_charges": {"M": 2.51, "X": -1.49, "Y": -1.45, "H": 0.62}, "Y's_neighbours_Å": "H 0.99, Al 1.82, Hf 2.19, Hf 2.60", "other_bonds_changed": {"made": {"Hf–O(Y)": 1}, "parted": {"Al–O(X)": 1}}, "gap_at_Γ_eV": {"r²SCAN+rVV10": 4.78, "PBE0-D3(BJ)": 6.63}}, "atoms_about_M_in_the_products_Å": "Al(M) 0.00 0.00 0.00; O -1.56 -0.42 0.78; O(Y) 1.80 -0.14 0.22; O -0.07 1.04 -1.49; O(X) 0.02 -1.67 -0.72; O 0.17 0.96 1.59; H(H) 0.68 -1.77 -1.43; H 2.45 -0.12 -0.52; Al -1.23 0.12 2.51; Al -0.70 0.28 -2.98; O 1.88 2.56 0.27; Hf 2.27 1.14 1.93; Al -1.03 -3.18 -0.67; O 2.24 -1.08 2.51; O 0.31 -1.10 -3.48; O -2.64 -2.46 -0.78; O 2.09 -3.06 0.88; O -0.38 -3.71 1.04; O 3.90 -0.55 -0.70; Hf 3.75 -1.63 1.07; O -0.32 -3.55 -2.34; O 2.66 -2.62 -2.39; O 4.25 0.51 1.51; Al 1.92 -1.89 -3.92; Al -0.66 -2.71 -3.93; Hf 2.53 -4.08 -0.96", "rates": {"25 °C": {"free_energy_of_reaction_eV": -0.33}, "400 °C": {"free_energy_of_reaction_eV": 0.32}, "900 °C": {"free_energy_of_reaction_eV": 1.15}}}}, {"cell": 2, "atoms_M_and_X": [19, 72], "chosen_for": "low products", "outcome": "r²SCAN+rVV10's search for the path failed here. The search hadn't ended after 240 DFT calculations. A separate relaxation, from the potential's products, did converge, and only those products are given. M and X stay bonded in the products.", "over_the_free_gas_and_the_bare_film_eV": {"products": {"r²SCAN+rVV10": -1.3, "r²SCAN": -1.02, "rev-vdW-DF2": -1.04, "PBE0-D3(BJ)": -1.17}}, "r²SCAN+rVV10": {"zero-point_energies_to_add_eV": {"products": 0.1}, "bare_film": {"M's_neighbours_Å": "O 1.76, O 1.80, O 1.80, O 1.83", "X's_neighbours_Å": "Al 1.82, Al 1.83, Hf 2.12", "angles_at_X_from_M_degrees": [109, 132], "distances_Å": {"M–X": 1.83}, "Bader_charges": {"M": 2.5, "X": -1.57}, "gap_at_Γ_eV": {"r²SCAN+rVV10": 4.72, "PBE0-D3(BJ)": 6.58}}, "products": {"distances_Å": {"M–X": 2.32, "M–Y": 1.83, "Y–H": 3.21, "X–H": 1.03}, "Bader_charges": {"M": 2.5, "X": -1.48, "Y": -1.51, "H": 0.66}, "Y's_neighbours_Å": "H 0.99, Al 1.83, Al 1.96, Hf 2.76", "other_bonds_changed": {"made": {"Al–O(Y)": 1}, "parted": {"Al–O": 1}}, "gap_at_Γ_eV": {"r²SCAN+rVV10": 4.85, "PBE0-D3(BJ)": 6.71}}, "atoms_about_M_in_the_products_Å": "Al(M) 0.00 0.00 0.00; O 0.61 1.66 0.18; O -0.82 -0.56 1.48; O 1.65 -0.76 0.03; O(Y) -0.58 -1.00 -1.42; O(X) -2.21 0.51 -0.46; H 0.15 -0.99 -2.09; H(H) -2.13 1.33 0.15; O -1.82 1.87 1.54; Al -0.25 2.80 1.35; O -0.08 -3.15 0.01; Al -1.56 -2.62 -0.91; O 1.46 0.00 -2.93; O -0.93 1.76 -2.63; Al -3.27 -0.60 0.44; O -2.63 -2.22 0.46; Al -2.12 0.61 2.72; Hf -2.49 0.59 -2.62; O -2.67 -2.08 -2.27; O -1.57 3.84 0.31; O -3.58 -0.24 2.11; O -1.55 -0.61 -4.19; O -4.16 1.59 -1.76; O -4.76 -0.76 -0.43; Hf -3.15 3.57 1.73", "rates": {"25 °C": {"free_energy_of_reaction_eV": -0.73}, "400 °C": {"free_energy_of_reaction_eV": -0.06}, "900 °C": {"free_energy_of_reaction_eV": 0.8}}}}, {"cell": 2, "atoms_M_and_X": [22, 104], "chosen_for": "a low top", "outcome": "The path has one saddle. M and X stay bonded in the products.", "over_the_free_gas_and_the_bare_film_eV": {"before the top": {"r²SCAN+rVV10": -0.48, "r²SCAN": -0.2, "rev-vdW-DF2": -0.31, "PBE0-D3(BJ)": -0.39}, "top": {"r²SCAN+rVV10": 0.04, "r²SCAN": 0.32, "rev-vdW-DF2": 0.22, "PBE0-D3(BJ)": 0.13}, "products": {"r²SCAN+rVV10": -0.04, "r²SCAN": 0.23, "rev-vdW-DF2": 0.17, "PBE0-D3(BJ)": 0.03}}, "barrier_eV": {"r²SCAN+rVV10": 0.52, "r²SCAN": 0.52, "rev-vdW-DF2": 0.53, "PBE0-D3(BJ)": 0.52}, "r²SCAN+rVV10": {"zero-point_energies_to_add_eV": {"before the top": 0.11, "top": 0.03, "products": 0.13}, "top's_imaginary_wavenumber_with_the_rest_of_the_film_held_per_cm": 125, "bare_film": {"M's_neighbours_Å": "O 1.71, O 1.75, O 1.75, O 1.77", "X's_neighbours_Å": "Al 1.71, Al 1.80, Hf 2.30", "angles_at_X_from_M_degrees": [123, 128], "distances_Å": {"M–X": 1.71}, "Bader_charges": {"M": 2.48, "X": -1.59}, "gap_at_Γ_eV": {"r²SCAN+rVV10": 4.72, "PBE0-D3(BJ)": 6.58}}, "before the top": {"distances_Å": {"M–X": 1.73, "M–Y": 2.37, "Y–H": 1.02, "X–H": 2.73}, "Bader_charges": {"M": 2.49, "X": -1.58, "Y": -1.43, "H": 0.66}, "Y's_neighbours_Å": "H 1.00, H 1.02, Al 1.96, Al 2.37", "other_bonds_changed": {"made": {"Al–O(Y)": 1}}, "gap_at_Γ_eV": {"r²SCAN+rVV10": 4.81, "PBE0-D3(BJ)": 6.66}}, "top": {"distances_Å": {"M–X": 1.8, "M–Y": 2.27, "Y–H": 1.31, "X–H": 1.13}, "Bader_charges": {"M": 2.49, "X": -1.53, "Y": -1.45, "H": 0.63}, "other_bonds_changed": {"made": {"Al–O(Y)": 1}}, "gap_at_Γ_eV": {"r²SCAN+rVV10": 4.86, "PBE0-D3(BJ)": 6.71}}, "products": {"distances_Å": {"M–X": 1.83, "M–Y": 2.01, "Y–H": 1.9, "X–H": 0.98}, "Bader_charges": {"M": 2.5, "X": -1.5, "Y": -1.52, "H": 0.65}, "Y's_neighbours_Å": "H 0.97, Al 1.81, Al 2.01", "other_bonds_changed": {"made": {"Al–O(Y)": 1}}, "gap_at_Γ_eV": {"r²SCAN+rVV10": 4.83, "PBE0-D3(BJ)": 6.69}}, "atoms_about_M_at_the_top_Å": "Al(M) 0.00 0.00 0.00; O -0.72 -0.11 1.58; O -1.34 -0.51 -1.00; O 0.52 1.65 -0.35; O(X) 1.28 -1.24 -0.29; H(H) 1.75 -0.75 0.61; O(Y) 1.63 0.12 1.58; O -2.16 1.71 0.51; H 2.34 0.79 1.56; Hf -2.72 -0.20 1.07; Al 0.50 -0.56 2.87; Al 2.42 -1.38 -1.75; O 2.77 0.56 -2.00; O 0.34 2.18 3.03; Hf 0.95 -3.71 -0.03; O 1.66 -3.05 -1.87; O 2.35 -3.05 1.62; O 3.54 2.17 0.98; O 3.87 -1.90 -0.85; O 2.00 -1.00 3.90; O 4.11 -0.54 1.84; Al 3.99 -2.28 1.62", "rates": {"25 °C": {"log10_prefactor_per_s": 14.2, "log10_rate_once_there_per_s": 5.3, "log10_rate_at_1_bar_per_s": 3.8, "its_range_over_the_methods": [-0.8, 3.8], "free_energy_of_reaction_eV": 0.55}, "400 °C": {"log10_prefactor_per_s": 13.6, "log10_rate_once_there_per_s": 9.7, "log10_rate_at_1_bar_per_s": 4.1, "its_range_over_the_methods": [2.0, 4.1], "free_energy_of_reaction_eV": 1.19}, "900 °C": {"log10_prefactor_per_s": 13.5, "log10_rate_once_there_per_s": 11.2, "log10_rate_at_1_bar_per_s": 4.3, "its_range_over_the_methods": [3.1, 4.3], "free_energy_of_reaction_eV": 2.02}}}}, {"cell": 2, "atoms_M_and_X": [24, 83], "chosen_for": "being typical", "outcome": "The path has one saddle. M and X stay bonded in the products.", "over_the_free_gas_and_the_bare_film_eV": {"before the top": {"r²SCAN+rVV10": 0.5, "r²SCAN": 0.8, "rev-vdW-DF2": 0.56, "PBE0-D3(BJ)": 0.66}, "top": {"r²SCAN+rVV10": 1.34, "r²SCAN": 1.64, "rev-vdW-DF2": 1.41, "PBE0-D3(BJ)": 1.49}, "products": {"r²SCAN+rVV10": 0.32, "r²SCAN": 0.62, "rev-vdW-DF2": 0.44, "PBE0-D3(BJ)": 0.47}}, "barrier_eV": {"r²SCAN+rVV10": 0.84, "r²SCAN": 0.84, "rev-vdW-DF2": 0.85, "PBE0-D3(BJ)": 0.83}, "r²SCAN+rVV10": {"zero-point_energies_to_add_eV": {"before the top": 0.11, "top": -0.01, "products": 0.1}, "top's_imaginary_wavenumber_with_the_rest_of_the_film_held_per_cm": 831, "bare_film": {"M's_neighbours_Å": "O 1.73, O 1.75, O 1.75, O 1.76", "X's_neighbours_Å": "Al 1.75, Hf 1.99, Hf 2.13", "angles_at_X_from_M_degrees": [96, 126], "distances_Å": {"M–X": 1.75}, "Bader_charges": {"M": 2.48, "X": -1.43}, "gap_at_Γ_eV": {"r²SCAN+rVV10": 4.72, "PBE0-D3(BJ)": 6.58}}, "before the top": {"distances_Å": {"M–X": 1.75, "M–Y": 2.05, "Y–H": 1.0, "X–H": 2.49}, "Bader_charges": {"M": 2.51, "X": -1.39, "Y": -1.4, "H": 0.67}, "Y's_neighbours_Å": "H 0.98, H 1.00, Al 2.05", "other_bonds_changed": {"made": {"Al–O": 3, "Hf–O": 3}, "parted": {"Al–O": 1, "Hf–O": 2, "Hf–O(X)": 1}}, "gap_at_Γ_eV": {"r²SCAN+rVV10": 4.48, "PBE0-D3(BJ)": 6.36}}, "top": {"distances_Å": {"M–X": 1.82, "M–Y": 1.95, "Y–H": 1.33, "X–H": 1.15}, "Bader_charges": {"M": 2.51, "X": -1.4, "Y": -1.39, "H": 0.64}, "other_bonds_changed": {"made": {"Al–O": 3, "Hf–O": 3}, "parted": {"Al–O": 1, "Hf–O": 2, "Hf–O(X)": 1}}, "gap_at_Γ_eV": {"r²SCAN+rVV10": 4.42, "PBE0-D3(BJ)": 6.3}}, "products": {"distances_Å": {"M–X": 1.81, "M–Y": 2.03, "Y–H": 2.73, "X–H": 1.0}, "Bader_charges": {"M": 2.51, "X": -1.43, "Y": -1.36, "H": 0.66}, "Y's_neighbours_Å": "H 0.97, Al 2.03, Hf 2.19", "other_bonds_changed": {"made": {"Al–O": 3, "Hf–O(Y)": 1, "Hf–O": 3}, "parted": {"Al–O": 2, "Hf–O": 2, "Hf–O(X)": 1}}, "gap_at_Γ_eV": {"r²SCAN+rVV10": 4.49, "PBE0-D3(BJ)": 6.39}}, "atoms_about_M_at_the_top_Å": "Al(M) 0.00 0.00 0.00; O -1.17 0.61 1.20; O 1.46 1.03 -0.01; O(X) -0.63 -1.69 -0.26; O -0.98 0.59 -1.48; O(Y) 0.87 -1.07 1.37; H(H) 0.05 -1.83 0.65; H 1.76 -1.41 1.22; Al -1.60 2.30 1.04; O 1.64 -2.53 -1.51; O -1.33 -2.01 2.41; Hf -2.37 -2.44 -0.79; O 3.42 -1.47 0.33; O -2.50 -1.52 -2.54; O 0.18 -4.03 0.86; O -1.28 -3.73 -2.13", "rates": {"25 °C": {"log10_prefactor_per_s": 14.7, "log10_rate_once_there_per_s": 0.5, "log10_rate_at_1_bar_per_s": -17.4, "its_range_over_the_methods": [-22.5, -17.4], "free_energy_of_reaction_eV": 0.87}, "400 °C": {"log10_prefactor_per_s": 13.8, "log10_rate_once_there_per_s": 7.5, "log10_rate_at_1_bar_per_s": -5.1, "its_range_over_the_methods": [-7.4, -5.1], "free_energy_of_reaction_eV": 1.5}, "900 °C": {"log10_prefactor_per_s": 13.6, "log10_rate_once_there_per_s": 10.0, "log10_rate_at_1_bar_per_s": -0.7, "its_range_over_the_methods": [-2.0, -0.7], "free_energy_of_reaction_eV": 2.3}}}, "doubts": ["Some of these results are doubtful; see the notes after them."], "notes_on_the_results": {"doubts": ["With the gas taken from the path's start, the film relaxes to a form 1.27 eV over its first, so energies over the bare film may be too high by as much, and the barrier off by as much."]}}, {"cell": 2, "atoms_M_and_X": [27, 103], "chosen_for": "being typical", "outcome": "With the bond already open, the molecule falls apart. It was let go from a structure that the potential had relaxed with the molecule held together, which is no minimum, and which r²SCAN+rVV10 at 400 eV puts about 0.8 eV over the free gas. ", "over_the_free_gas_and_the_bare_film_eV": {"products": {"r²SCAN+rVV10": 0.4, "r²SCAN": 0.65, "rev-vdW-DF2": 0.71, "PBE0-D3(BJ)": 0.42}}, "r²SCAN+rVV10": {"zero-point_energies_to_add_eV": {"products": 0.17}, "bare_film": {"M's_neighbours_Å": "O 1.83, O 1.84, O 1.86, O 1.96, O 1.97, O 2.17", "X's_neighbours_Å": "Al 1.88, Al 1.96, Al 1.98, Al 2.31", "angles_at_X_from_M_degrees": [92, 102, 166], "distances_Å": {"M–X": 1.96}, "Bader_charges": {"M": 2.52, "X": -1.67}, "gap_at_Γ_eV": {"r²SCAN+rVV10": 4.72, "PBE0-D3(BJ)": 6.58}}, "products": {"distances_Å": {"M–X": 2.97, "M–Y": 1.97, "Y–H": 1.34, "X–H": 1.01}, "Bader_charges": {"M": 2.5, "X": -1.58, "Y": -1.52, "H": 0.66}, "Y's_neighbours_Å": "H 1.01, Al 1.77, Al 1.97", "other_bonds_changed": {"made": {"Al–O(X)": 1, "Al–O(Y)": 1}, "parted": {"Al–O(X)": 1, "Al(M)–O": 1}}, "gap_at_Γ_eV": {"r²SCAN+rVV10": 4.63, "PBE0-D3(BJ)": 6.53}}, "atoms_about_M_in_the_products_Å": "Al(M) 0.00 0.00 0.00; O -1.16 -1.20 -0.55; O 1.68 -0.27 -0.68; O -0.86 0.96 1.30; O -0.42 0.91 -1.57; O(Y) 0.63 -1.59 0.96; H(H) 0.61 -0.87 2.09; H 0.07 -2.43 1.10; Al -1.63 -0.46 -2.12; O 1.83 1.79 1.08; Al 2.37 -1.68 0.64; O(X) 0.86 -0.24 2.84; Al -0.24 1.34 3.03; Al -1.51 -2.93 -0.47; O 3.31 -0.36 1.39; Al 2.50 0.77 2.66; O -0.91 -3.50 1.17; O 2.65 -2.64 -0.81; O -1.61 0.62 3.93; O 2.78 -2.61 2.12; O 1.32 1.79 3.87; Al 1.43 -1.51 4.18; O 0.52 -3.03 3.52; O 3.02 -0.54 3.97; O 0.42 -0.56 5.28", "rates": {"25 °C": {"free_energy_of_reaction_eV": 1.05}, "400 °C": {"free_energy_of_reaction_eV": 1.77}, "900 °C": {"free_energy_of_reaction_eV": 2.72}}}}], "run_times": ["r²SCAN+rVV10 relaxation of the film alone, in VASP, 3 runs (112 atoms): 220 to 332 s each on 16 vCPUs (AMD EPYC).", "a search for the reaction's paths with the learned potential PET-MAD and D3(BJ), 3 runs (115 atoms): 10,360 to 12,299 s each on 8 vCPUs (AMD EPYC).", "r²SCAN+rVV10 search for the saddle and its two sides, in VASP, with the learned potential PET-MAD choosing the steps, 6 runs (115 atoms): 474 to 14,419 s each on 16 vCPUs (AMD EPYC, Intel Xeon).", "r²SCAN+rVV10 relaxation of the products, in VASP, with the learned potential PET-MAD choosing the steps, 6 runs (115 atoms): 197 to 273 s each on 16 vCPUs (AMD EPYC, Intel Xeon).", "r²SCAN+rVV10 relaxation of the film once the gas is taken out, in VASP, with the learned potential PET-MAD choosing the steps, 6 runs (112 atoms): 279 to 621 s each on 16 vCPUs (AMD EPYC, Intel Xeon).", "single points in r²SCAN+rVV10, then rev-vdW-DF2, then r²SCAN, then PBE0-D3(BJ), in VASP, 16 runs (3 to 115 atoms): 158 to 2,973 s each on 16 vCPUs (AMD EPYC, Intel Xeon).", "r²SCAN+rVV10 vibrations of the reacting atoms, by finite differences, in VASP, 19 runs (112 to 115 atoms): 562 to 2,363 s each on 16 vCPUs (AMD EPYC, Intel Xeon).", "r²SCAN+rVV10 single points with no spin, opposed spins and as a triplet, in VASP, 9 runs (115 atoms): 647 to 1,866 s each on 16 vCPUs (AMD EPYC, Intel Xeon).", "r²SCAN+rVV10 relaxation and vibrations of the free gas, in VASP (3 atoms): 507 s on 16 vCPUs (Intel Xeon)."]}